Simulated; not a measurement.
{"formula": "Ni9IrGa2", "space_group": "P4/mmm", "property": "Bader charges", "method": {"name": "r²SCAN, with Bader's analysis of the density", "program": "our DFT code", "known_error": "In our tests on over 100 crystals, our DFT code's and VASP's mean charges of an element differed by 0.01 e in the median, and by about 0.3 e at most, in perchlorates, where our DFT code's match a calculation with all the electrons."}, "notes": ["Sites are numbered by element in the order of the structure's list, and are given only where an element's atoms differ by 0.05 e or more.", "A Bader charge is not an oxidation state: in a salt it's usually smaller, and in an alloy it also counts how the atoms share the space.", "Our own script averages the atoms' charges, and gives any maximum of the density on a bond between two like atoms of a non-metal or metalloid to those atoms.", "Electrons between the atoms, as in an electride, count as an atom's unless the density has a maximum there.", "The values leave out spin–orbit coupling.", "The remaining notes are on the crystal's structure and ground state.", "The magnetic orders were compared without spin–orbit coupling, which is strong on Ir, and can change which is lowest.", "r²SCAN can give a metal moments that are too large, or that the real one lacks, and can choose the wrong order."], "values": {"mean_charges_e": {"Ni": -0.04, "Ir": -0.5, "Ga": 0.43}, "charges_of_unlike_sites_e": {"Ni1": 0.16, "Ni2": -0.16, "Ni3": -0.13, "Ni4": 0.02}, "mean_basin_volumes_Å3": {"Ni": 10.8, "Ir": 15.9, "Ga": 11.1}}, "structure": {"cell": {"a": 3.568, "c": 10.627}, "sites": [["Ni", "1a", 0, 0, 0], ["Ni", "2e", 0, 0.5, 0.5], ["Ni", "2g", 0, 0, 0.3343], ["Ni", "4i", 0, 0.5, 0.1687], ["Ir", "1c", 0.5, 0.5, 0], ["Ga", "2h", 0.5, 0.5, 0.3367]], "relaxed_in": "r²SCAN", "starting_structure": "a calculated one from the Alexandria database"}, "ground_state": {"method": "r²SCAN", "program": "our DFT code", "energy_above_hull_meV_per_atom": 17, "magnetic_order": "ferromagnetic"}, "run_times": {"this_property": ["Our DFT code, r²SCAN single point with Bader charges (12 atoms, 784 k-points, spin-polarised): 55 s on 16 vCPUs (AMD EPYC)."]}}